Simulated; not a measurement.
{"formula": "AgInS2", "space_group": "I-42d", "property": "formation and cohesive energy", "units": {"formation energy": "eV per atom", "cohesive energy": "eV per atom"}, "notes": ["The measured volume is a single paper's, mostly at room temperature, and other papers' can differ from it by 1 or 2%.", "These energies are for 0 K, without zero-point motion, and without spin–orbit coupling unless their method names it.", "The starting structure is a measured one from the Crystallography Open Database, with 8 atoms in the primitive cell.", "A method without structure_from relaxed the crystal itself. Its time sums all of its runs on this crystal, with any search of magnetic orders. A method with structure_from starts from that ground state, whose runs its time leaves out, and so does one with relaxed_again_from, which then relaxes the crystal by its own method. Runs on elements and free atoms, which many crystals share, are mostly left out too. Machines differ, so like runs' times can differ severalfold. K-points are counted before symmetry."], "calculated": {"the local density approximation": [{"method": "LDA", "program": "our DFT code", "notes": ["Its PAW files were made for PBE, and in tests two programs' LDA formation energies typically differed by 0.01 eV per atom, and by 0.02 in oxides."], "values": {"formation energy": -0.435}, "volume_above_measured_percent": -4.6, "vCPU_hours": 0.11, "longest_run": "Our DFT code, LDA single point with band energies (8 atoms, 147 k-points, bands at 70 k-points): 17 s on 4 vCPUs (Intel Xeon)"}], "GGAs": [{"method": "BLYP", "program": "our DFT code", "values": {"formation energy": -0.494}, "volume_above_measured_percent": 11.6, "vCPU_hours": 0.11, "longest_run": "Our DFT code, BLYP relaxation (8 atoms, 5×5×5 k-mesh, 6 steps): 16 s on 4 vCPUs (Intel Xeon)"}, {"method": "PBE", "program": "VASP 6.6.1", "values": {"formation energy": -0.437}, "volume_above_measured_percent": 4.5}, {"method": "PBE", "program": "our DFT code", "values": {"formation energy": -0.442}, "volume_above_measured_percent": 4.5, "vCPU_hours": 0.13, "longest_run": "Our DFT code, PBE relaxation (8 atoms, 5×5×5 k-mesh, 5 steps): 25 s on 4 vCPUs (Intel Xeon)"}, {"method": "PBEsol", "program": "our DFT code", "values": {"formation energy": -0.43}, "volume_above_measured_percent": -1.3, "vCPU_hours": 0.12, "longest_run": "Our DFT code, PBEsol relaxation (8 atoms, 5×5×5 k-mesh, 5 steps): 25 s on 4 vCPUs (Intel Xeon)"}, {"method": "PBEsol", "program": "VASP 6.6.1", "values": {"formation energy": -0.428}, "volume_above_measured_percent": -1.2}, {"method": "revPBE", "program": "our DFT code", "values": {"formation energy": -0.416}, "volume_above_measured_percent": 7.9, "vCPU_hours": 0.13, "longest_run": "Our DFT code, revPBE single point with band energies (8 atoms, 147 k-points, bands at 70 k-points): 35 s on 4 vCPUs (Intel Xeon)"}, {"method": "RPBE", "program": "our DFT code", "values": {"formation energy": -0.42}, "volume_above_measured_percent": 9.2, "vCPU_hours": 0.094, "longest_run": "Our DFT code, RPBE relaxation (8 atoms, 5×5×5 k-mesh, 5 steps): 26 s on 4 vCPUs (Intel Xeon)"}], "GGAs with dispersion forces": [{"method": "BEEF-vdW", "program": "VASP 6.6.1", "values": {"formation energy": -0.446}, "volume_above_measured_percent": 7.4}, {"method": "optB86b-vdW", "program": "VASP 6.6.1", "values": {"formation energy": -0.428}, "volume_above_measured_percent": 1.6}, {"method": "optB88-vdW", "program": "VASP 6.6.1", "values": {"formation energy": -0.46}, "volume_above_measured_percent": 3.7}, {"method": "PBE+D3", "program": "our DFT code", "values": {"formation energy": -0.424}, "volume_above_measured_percent": 0.4, "vCPU_hours": 0.12, "longest_run": "Our DFT code, PBE+D3 relaxation (8 atoms, 5×5×5 k-mesh, 5 steps): 25 s on 4 vCPUs (Intel Xeon)"}, {"method": "rev-vdW-DF2", "program": "VASP 6.6.1", "values": {"formation energy": -0.437}, "volume_above_measured_percent": 2.1}, {"method": "revPBE+D3", "program": "our DFT code", "values": {"formation energy": -0.398}, "volume_above_measured_percent": -0.5, "vCPU_hours": 0.089, "longest_run": "Our DFT code, revPBE+D3 relaxation (8 atoms, 5×5×5 k-mesh, 5 steps): 25 s on 4 vCPUs (Intel Xeon)"}, {"method": "rVV10", "program": "VASP 6.6.1", "values": {"formation energy": -0.442}, "volume_above_measured_percent": 5.2}, {"method": "vdW-DF-cx", "program": "VASP 6.6.1", "values": {"formation energy": -0.41}, "volume_above_measured_percent": 0.0}, {"method": "vdW-DF2", "program": "VASP 6.6.1", "values": {"formation energy": -0.508}, "volume_above_measured_percent": 13.9}, {"method": "vdW-DF3-opt2", "program": "VASP 6.6.1", "values": {"formation energy": -0.436}, "volume_above_measured_percent": 1.4}], "meta-GGAs": [{"method": "LAK", "program": "VASP 6.6.1", "values": {"formation energy": -0.707}, "volume_above_measured_percent": 7.7}, {"method": "MS2", "program": "VASP 6.6.1", "values": {"formation energy": -0.417}, "volume_above_measured_percent": 1.8}, {"method": "revTPSS", "program": "VASP 6.6.1", "notes": ["In our tests this functional took one or more elements, which it isn't run on, to energies that seem too low by over 0.1 eV per atom. A compound could do the same."], "values": {"formation energy": -0.348}, "volume_above_measured_percent": 2.4}, {"method": "r²SCAN", "program": "our DFT code", "values": {"formation energy": -0.576, "cohesive energy": 3.37}, "volume_above_measured_percent": 1.9, "vCPU_hours": 0.089, "longest_run": "Our DFT code, r²SCAN single point with band energies (8 atoms, 147 k-points, bands at 70 k-points): 38 s on 4 vCPUs (Intel Xeon)"}, {"method": "r²SCAN", "program": "VASP 6.6.1", "values": {"formation energy": -0.579, "cohesive energy": 3.36}, "volume_above_measured_percent": 1.8}, {"method": "r²SCAN", "program": "ABINIT 10.8.3", "values": {"formation energy": -0.577}, "volume_above_measured_percent": 2.0}, {"method": "r²SCAN+D3", "program": "our DFT code", "values": {"formation energy": -0.562}, "volume_above_measured_percent": 0.2, "vCPU_hours": 0.14, "longest_run": "Our DFT code, r²SCAN+D3 relaxation (8 atoms, 5×5×5 k-mesh, 5 steps): 29 s on 4 vCPUs (Intel Xeon)"}, {"method": "r²SCAN+D4", "program": "our DFT code", "values": {"formation energy": -0.573}, "volume_above_measured_percent": 0.6, "vCPU_hours": 0.096, "longest_run": "Our DFT code, r²SCAN+D4 single point (8 atoms, 75 k-points, spin-polarised): 17 s on 4 vCPUs (Intel Xeon)"}, {"method": "r²SCAN+rVV10", "program": "our DFT code", "values": {"formation energy": -0.554, "cohesive energy": 3.55}, "volume_above_measured_percent": 0.3, "vCPU_hours": 0.097, "longest_run": "Our DFT code, r²SCAN+rVV10 relaxation (8 atoms, 5×5×5 k-mesh, 5 steps): 42 s on 4 vCPUs (AMD EPYC 7R43)"}, {"method": "SCAN", "program": "VASP 6.6.1", "values": {"formation energy": -0.551}, "volume_above_measured_percent": 0.9}], "hybrid functionals": [{"method": "B3LYP", "program": "our DFT code", "values": {"formation energy": -0.608}, "volume_above_measured_percent": 8.1, "vCPU_hours": 2.1, "longest_run": "Our DFT code, B3LYP single point (8 atoms, 75 k-points, spin-polarised): 2.3 min on 16 vCPUs (Intel Xeon)"}, {"method": "HSE06", "program": "our DFT code", "values": {"formation energy": -0.562}, "volume_above_measured_percent": 2.7, "vCPU_hours": 1.7, "longest_run": "Our DFT code, HSE06 single point (8 atoms, 75 k-points, spin-polarised): 3.9 min on 16 vCPUs (Intel Xeon)"}, {"method": "HSE06", "program": "VASP 6.6.1", "values": {"formation energy": -0.56}, "volume_above_measured_percent": 2.7}, {"method": "HSE06+D3", "program": "our DFT code", "values": {"formation energy": -0.528}, "volume_above_measured_percent": -1.8, "vCPU_hours": 1.2, "longest_run": "Our DFT code, HSE06+D3 single point (8 atoms, 75 k-points, spin-polarised): 94 s on 16 vCPUs (AMD EPYC)"}, {"method": "HSEsol", "program": "our DFT code", "values": {"formation energy": -0.553}, "volume_above_measured_percent": -1.3, "vCPU_hours": 3.1, "longest_run": "Our DFT code, HSEsol relaxation (8 atoms, 75 k-points, 4 steps): 6.5 min on 16 vCPUs (Intel Xeon)"}, {"method": "PBE0", "program": "our DFT code", "values": {"formation energy": -0.577}, "volume_above_measured_percent": 2.5, "vCPU_hours": 2.1, "longest_run": "Our DFT code, PBE0 single point (8 atoms, 75 k-points, spin-polarised): 2.8 min on 16 vCPUs (Intel Xeon)"}, {"method": "r²SCAN0", "program": "our DFT code", "values": {"formation energy": -0.67}, "volume_above_measured_percent": 1.4, "vCPU_hours": 2.4, "longest_run": "Our DFT code, r²SCAN0 single point (8 atoms, 75 k-points, spin-polarised): 2.5 min on 16 vCPUs (Intel Xeon)"}, {"method": "r²SCANh", "program": "our DFT code", "values": {"formation energy": -0.614}, "volume_above_measured_percent": 1.7, "vCPU_hours": 2.6, "longest_run": "Our DFT code, r²SCANh single point (8 atoms, 75 k-points, spin-polarised): 3.8 min on 16 vCPUs (Intel Xeon)"}]}, "without_a_value": [{"methods": ["AM05 in VASP"], "why": "It ran, and gave no value of this that we count. Its report says: Elemental S couldn't be calculated in AM05, so there is no formation energy."}, {"methods": ["r²SCAN-L in VASP"], "why": "Our set-up doesn't run it."}, {"methods": ["OFR2 in VASP"], "why": "Our set-up doesn't run it."}], "notes_on_the_results": {"notes_on_several_methods": [{"methods": ["PBE+D3", "revPBE+D3", "rVV10", "r²SCAN+D3", "r²SCAN+D4", "HSE06+D3"], "note": "Its formation energy is from fcc Ag (space group Fm-3m), fcc In (space group Fm-3m, not its usual form) and orthorhombic S₈ (space group Fddd)."}]}}